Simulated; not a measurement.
{"formula": "Sr7Nb6O21", "space_group": "R-3", "property": "phonon spectrum", "method": {"name": "harmonic phonons by finite displacements in r²SCAN", "program": "Our DFT code for the forces and phonopy 4.13 for the interpolation, with our own scripts for the force constants and sums", "known_error": "In our tests of r²SCAN, 11 of 136 crystals with a measured structure had an imaginary mode, and in 7 crystals whose lowest mode was at 20i to 73i cm⁻¹, VASP's lay within 9 cm⁻¹ of it."}, "notes": ["The force constants are from frozen waves at 4 distinct wavevectors, on a superlattice that is at least 11 Å across. The softest waves were calculated again with more k-points.", "The electrons are smeared by 0.15 eV, which weakens any anomaly that comes from the Fermi surface.", "The zone's boundary is listed only where a wave doubles the cell.", "In a metal an imaginary mode can depend on the functional: in our test on a compound without moments, one of about 70i cm⁻¹ in r²SCAN was a real 75 in PBEsol.", "The k-points can move a metal's low modes far: in our tests a denser mesh raised one by half in one metal, and made a large imaginary one real in another.", "The dispersion's lines are in the reciprocal axes of the conventional cell, and run from Γ up to the wave that doubles the primitive cell. A point with * is interpolated, which is least sure for the lowest branches, and can make a real mode imaginary. Only the lowest and the highest modes are listed, and … stands for the rest.", "A negative frequency is an imaginary one.", "Wavevectors q are in the reciprocal axes of the conventional cell."], "caution": "Some of these results are doubtful; see the notes after them.", "structure": {"cell": {"a": 5.679, "c": 48.53}, "sites": [["Sr", "3a", 0, 0, 0], ["Sr", "6c", 0, 0, 0.1525], ["Sr", "6c", 0, 0, 0.2327], ["Sr", "6c", 0, 0, 0.3837], ["Nb", "6c", 0, 0, 0.0728], ["Nb", "6c", 0, 0, 0.3095], ["Nb", "6c", 0, 0, 0.457], ["O", "9e", 0.5, 0, 0], ["O", "18f", 0.0048, 0.4623, 0.2398], ["O", "18f", 0.001, 0.4388, 0.1404], ["O", "18f", 0.0054, 0.5243, 0.6196]], "relaxed_in": "r²SCAN", "starting_structure": "a measured one from the Crystallography Open Database"}, "values": {"has_imaginary_modes": true, "most_imaginary_frequency_cm-1": -28, "most_imaginary_at": "q = (1/2, 0, 1/2)", "highest_frequency_cm-1": 834, "optical_frequencies_at_gamma_cm-1": [-24, -24, 69, 69, 70, 70, 83, 93, 103, 105, 105, 109, 110, 110, 118, 123, 123, 124, 126, 126, 128, 129, 129, 135, 147, 147, 148, 155, 155, 157, 158, 158, 183, 183, 185, 185, 191, 208, 212, 241, 245, 245, 246, 246, 258, 268, 273, 273, 273, 277, 277, 292, 294, 294, 301, 301, 311, 315, 315, 316, 326, 326, 357, 357, 364, 364, 396, 396, 403, 412, 412, 421, 423, 423, 423, 425, 431, 440, 551, 551, 551, 551, 583, 583, 585, 585, 594, 636, 636, 645, 663, 663, 672, 672, 689, 777, 781, 831, 832], "frequencies_at_zone_boundary_cm-1": {"q = (1/2, 0, 1/2)": [-28, 61, 73, 86, 90, 90, 92, 94, 97, 99, 99, 101, 101, 105, 106, 106, 111, 116, 116, 124, 126, 127, 135, 138, 154, 158, 158, 162, 167, 168, 169, 174, 178, 182, 185, 191, 196, 201, 220, 221, 224, 228, 234, 236, 238, 256, 256, 259, 266, 269, 281, 289, 289, 293, 295, 303, 303, 308, 308, 314, 320, 321, 331, 343, 347, 348, 354, 359, 365, 369, 380, 391, 400, 403, 412, 413, 433, 434, 442, 444, 472, 522, 532, 543, 545, 556, 563, 578, 578, 600, 613, 614, 641, 658, 670, 677, 711, 730, 734, 782, 818, 818], "q = (0, 0, 3/2)": [-24, -24, 33, 33, 43, 43, 53, 65, 81, 91, 91, 94, 94, 106, 113, 114, 114, 116, 119, 119, 125, 127, 127, 130, 131, 131, 135, 149, 149, 151, 151, 153, 160, 160, 163, 183, 183, 184, 186, 186, 198, 230, 238, 243, 243, 244, 248, 248, 273, 273, 273, 277, 277, 279, 292, 298, 298, 304, 304, 308, 308, 310, 321, 327, 327, 351, 351, 373, 373, 392, 392, 393, 414, 414, 419, 422, 422, 424, 431, 432, 438, 551, 551, 551, 551, 583, 583, 585, 585, 606, 611, 636, 636, 663, 663, 672, 672, 727, 755, 789, 830, 832], "q = (0, 1/2, 1)": [20, 43, 73, 86, 90, 92, 92, 94, 96, 96, 99, 102, 103, 106, 106, 109, 109, 113, 115, 126, 129, 132, 133, 141, 150, 157, 158, 162, 164, 168, 168, 174, 182, 183, 185, 192, 199, 199, 222, 222, 223, 228, 233, 233, 241, 255, 258, 262, 267, 272, 281, 289, 289, 292, 294, 301, 304, 308, 312, 313, 315, 326, 332, 339, 346, 350, 355, 356, 368, 372, 382, 393, 403, 404, 411, 414, 431, 435, 440, 448, 474, 521, 533, 543, 547, 557, 560, 577, 579, 605, 610, 616, 643, 661, 670, 677, 712, 730, 734, 782, 818, 819]}, "dispersion_cm-1": {"(ζ, 0, 0)": {"ζ = 0": [-24, -24, 0, 0, 0, 69, 69, 70, 70, 83, 93, 103, 105, 105, 109, 110, 110, 118, 123, 123, 124, 126, 126, 128, "…", 689, 777, 781, 831, 832], "ζ = 5/8*": [-28, 63, 73, 82, 86, 88, 90, 93, 96, 98, 99, 103, 105, 107, 109, "…", 725, 736, 769, 821, 827], "ζ = 3/4*": [-21, 58, 62, 71, 76, 79, 88, 91, 93, 101, 103, 104, 106, 107, 110, "…", 726, 738, 767, 827, 833], "ζ = 3/2": [20, 43, 73, 86, 90, 92, 92, 94, 96, 97, 99, 102, 103, 105, 106, "…", 730, 734, 782, 818, 819]}, "(ζ, ζ, 0)": {"ζ = 0": [-24, -24, 0, 0, 0, 69, 69, 70, 70, 83, 93, 103, 105, 105, 109, 110, 110, 118, 123, 123, 124, 126, 126, 128, "…", 689, 777, 781, 831, 832], "ζ = 1/3*": [72, 76, 77, 93, 94, 95, 95, 98, 99, 103, 103, 104, 107, 108, 110, "…", 714, 765, 765, 810, 825], "ζ = 1/2": [20, 43, 73, 86, 90, 92, 92, 94, 96, 97, 99, 102, 103, 105, 106, "…", 730, 734, 782, 818, 819]}, "(0, 0, ζ)": {"ζ = 0": [-24, -24, 0, 0, 0, 69, 69, 70, 70, 83, 93, 103, 105, 105, 109, 110, 110, 118, 123, 123, 124, 126, 126, 128, "…", 689, 777, 781, 831, 832], "ζ = 3/4*": [-24, -24, 19, 19, 31, 55, 55, 81, 82, 82, 83, 101, 101, 106, 110, 112, 112, 117, 121, 121, 125, 127, 127, "…", 708, 766, 787, 830, 832], "ζ = 3/2": [-24, -24, 33, 33, 43, 43, 53, 65, 81, 91, 91, 94, 94, 106, 113, 114, 114, 116, 119, 119, 125, 127, 127, "…", 727, 755, 789, 830, 832]}}, "density_of_states": {"bin_width_cm-1": 50, "percent_of_modes": [1, 9, 16, 11, 7, 10, 10, 6, 7, 1, 3, 5, 4, 3, 2, 1, 2], "percent_imaginary": 0.2}, "mean_frequency_cm-1": null, "zero_point_energy_meV_per_atom": null, "vibrational_entropy_J_per_K_mol_atoms": null, "isochoric_heat_capacity_J_per_K_mol_atoms": null}, "ground_state": {"method": "r²SCAN", "program": "our DFT code", "energy_above_hull_meV_per_atom": 0, "magnetic_order": "none"}, "notes_on_the_results": {"notes": ["There are imaginary modes at 3 of the 4 wavevectors that were calculated. The lowest calculated mode is 28i cm⁻¹ at q = (1/2, 0, 1/2). It has 74% of its kinetic energy on O and 23% on Sr. O moves furthest. So the crystal, as calculated, would distort at 0 K, unless zero-point motion prevents it. Heat can make such a structure stable, which harmonic phonons can't show.", "The sums over the modes don't count as values, since they need every mode to be real. With every imaginary mode, which is 0.2% of all, taken as a real one of the same size, the sums over the zone give a mean frequency of 316 cm⁻¹, a zero-point energy of 58.7 meV per atom, and at 298 K an entropy of 22.9 and a heat capacity of 20.0 J/(K·mol of atoms). The lowest gap in the spectrum runs from 474 to 514 cm⁻¹.", "It's calculated as a metal, without LO–TO splitting, so if the real crystal has a gap, the top of each band of modes may be too low.", "The remaining notes are on the crystal's structure and ground state.", "The ground state's Fermi level lies about 0.4 eV above a gap of about 3.0 eV, with 2 electrons between them for every 34 atoms."]}, "run_times": {"this_property": ["Our DFT code, r²SCAN single point, 269 runs: from 16 s (34 atoms, 128 k-points) to 12 min (68 atoms, 196 k-points) on 16 vCPUs, summing to 13 h.", "phonopy, phonon spectrum and thermal properties from given force constants (34 atoms): 5 s on 4 vCPUs (AMD EPYC).", "phonopy, phonon density of states from given force constants (34 atoms): 3 s on 4 vCPUs (AMD EPYC).", "phonopy, phonon dispersion from given force constants (34 atoms): 2 s on 4 vCPUs (AMD EPYC).", "Together these used 216 vCPU-hours."]}}